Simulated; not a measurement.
{"formula": "NiIr2O6", "space_group": "P321", "property": "Mössbauer parameters", "of": {"nucleus": "193Ir"}, "method": {"name": "r²SCAN", "program": "dft", "known_error": "These runs use the DFT code's usual PAW data, as the ground state did."}, "notes": ["The hyperfine field rests on the calculated magnetic order, leaves out its orbital and dipolar parts, which can be as large, and isn't given as a value. It has hardly been tested at this nucleus, and may be several times off.", "Spin–orbit coupling is left out, which can move the gradients at and beside Ir. In our tests it moved some heavy elements' by next to nothing, and Bi's in Bi₂Se₃ by over half.", "The gradients are those of the magnetic state, whose order, uneven filling of the orbitals or slight distortion can give a site a gradient or an asymmetry that the structure's symmetry forbids.", "The gradient at Ir depends on how its open d shell is filled, which spin–orbit coupling, left out here, can change. In our tests on four salts of Fe with nearly degenerate d orbitals, the splittings were mostly 1.6 to 3 times too large.", "Where the asymmetry is near 1, the signs and Vzz's axis say little.", "The remaining notes are on the crystal's structure and ground state.", "The magnetic orders were compared without spin–orbit coupling, which is strong on Ir, and can change which is lowest.", "r²SCAN+U can choose the wrong magnetic order, or give one to a crystal that really has none."], "caution": "The crystal's structure or ground state is in some doubt; see the notes after the results.", "values": {"sites": {"Ir1": {"isomer_shift_mm_per_s": -0.64, "quadrupole_splitting_mm_per_s": -1.14, "Vzz_1e21_V_per_m2": -6.56, "asymmetry": 0.89, "Vzz_axis": "at right angles to c", "contact_hyperfine_field_T": null}, "Ir2": {"isomer_shift_mm_per_s": -0.57, "quadrupole_splitting_mm_per_s": -1.49, "Vzz_1e21_V_per_m2": -8.85, "asymmetry": 0.75, "Vzz_axis": "at 60° to its shortest bond (to O)", "contact_hyperfine_field_T": null}}, "mean_isomer_shift_mm_per_s": -0.6}, "structure": {"cell": {"a": 8.576, "c": 4.277}, "sites": [["Ni", "1a", 0, 0, 0], ["Ni", "2d", "1/3", "2/3", 0.4949], ["Ir", "3e", 0.3463, 0, 0], ["Ir", "3f", 0.6803, 0, 0.5], ["O", "6g", 0.1039, 0.2223, 0.2415], ["O", "6g", 0.1105, 0.5695, 0.2488], ["O", "6g", 0.2161, 0.4434, 0.741]], "relaxed_in": "r²SCAN+U (U = 2.4 eV on Ni)", "starting_structure": "a calculated one from the Alexandria database"}, "ground_state": {"method": "r²SCAN+U", "program": "dft", "energy_above_hull_meV_per_atom": 77, "magnetic_order": "ferrimagnetic"}, "notes_on_the_results": {"notes": ["The parameters are for atoms at rest. Velocities are for the γ ray of 73 keV. They are calculated without the U, on the structure and in the magnetic order that r²SCAN+U gave. The splitting has the sign of eQVzz, for the ground level's tabulated quadrupole moment Q of +751 mb (Stone, IAEA, INDC(NDS)-0833, 2021). A site's number counts its element's sites in the structure's order.", "At Ir1 the calculation gives a contact hyperfine field of −49.9 T, counted as positive along the crystal's net spin moment.", "At Ir2 the calculation gives a contact hyperfine field of −45.3 T, counted as positive along the crystal's net spin moment.", "By Löwdin's projections in the DFT code, Ir1's d orbitals hold 6.85 electrons, and dxy + dx²−y² − (dxz + dyz)/2 − dz² is −0.05, with z along the axis of Vzz; Ir2's d orbitals hold 6.87 electrons, and dxy + dx²−y² − (dxz + dyz)/2 − dz² is −0.07, with z along the axis of Vzz. These counts move charge from anions to cations, so they compare only between sites with like neighbours, and to about 0.03 electron. A positive imbalance makes Vzz more positive, but uneven p orbitals, which aren't counted, often outweigh it.", "The isomer shift is against Ir metal, from the density at the nucleus by a straight line that is fitted to the measured shifts of 7 sites. So few sites make the known error itself unsure, and five of them are complex ions, which we calculated in salts of our own choice.", "The remaining notes are on the crystal's structure and ground state.", "The crystal lies 77 meV per atom above another structure of this formula, one built by analogy with a form of NiSb₂O₆, in space group P4_2/mnm.", "The electrons with a U may settle in several states, and this is the lowest that a search found in this cell.", "The crystal comes out as a metal with its U, which suits insulators: a U favours moments, and an order of charges or orbitals that would open a gap can be missed.", "Spin–orbit coupling takes the ground state's density of states at the Fermi level from 0.45 to 0.61 per eV per atom. So large a change may come from a sharp peak, and is then unreliable."]}, "run_times": {"this_property": ["r²SCAN single point with electric field gradients (27 atoms, 360 k-points, spin-polarised): 3.6 min on 16 vCPUs (Intel Xeon).", "r²SCAN single point with electric field gradients on a coarser k-mesh as a check (27 atoms, 250 k-points, spin-polarised): 5.7 min on 4 vCPUs (Intel Xeon).", "r²SCAN single point (27 atoms, 36 k-points, spin-polarised): 95 s on 4 vCPUs (AMD EPYC).", "r²SCAN single point, 2 runs (27 atoms, 360 k-points, spin-polarised): 2.2 to 2.5 min each on 16 vCPUs (AMD EPYC).", "Together these used 2.7 vCPU-hours."]}}